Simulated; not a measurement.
{"formula": "C10H6CoN6NaO8", "space_group": "P-1", "property": "spin–orbit splittings at the band edges", "method": {"name": "r²SCAN with spin–orbit coupling", "program": "dft", "known_error": "In our tests on 11 semiconductors with no atom heavier than tellurium, r²SCAN's split-off energies were typically 5% under the measured ones (in Carrier and Wei, arXiv:cond-mat/0403409), while its gaps are usually too narrow, and its spin splittings have had only one test against measurement (Sakano et al., arXiv:1205.3005)."}, "notes": ["The bands, and so the gap, were made self-consistent with spin–orbit coupling, with no atom moved.", "The crystal has an inversion, which with time reversal keeps every level twofold, so no band's spins are split.", "Coordinates of k are in the reciprocal axes of the conventional cell.", "The remaining notes are on the crystal's structure and ground state.", "The gap in r²SCAN+rVV10 is typically 20 to 30% too narrow, by our tests."], "values": {"r²SCAN_gap_without_the_coupling_eV": 2.6, "r²SCAN_gap_with_the_coupling_eV": 2.6, "valence_top_at": "Γ", "conduction_bottom_at": "near k = (0.29, 0.21, −0.46)", "valence_spin_splitting_meV": 0, "valence_spin_splitting_coefficient_α_eV_Å": 0, "conduction_spin_splitting_meV": 0, "conduction_spin_splitting_coefficient_α_eV_Å": 0}, "structure": {"cell": {"a": 6.057, "b": 7.029, "c": 8.81, "alpha": 98.58, "beta": 100.79, "gamma": 112.69}, "sites": [["Na", "1a", 0, 0, 0], ["Co", "1f", 0.5, 0, 0.5], ["C", "2i", 0.0483, 0.6124, 0.3449], ["C", "2i", 0.0748, 0.5786, 0.7719], ["C", "2i", 0.2644, 0.4943, 0.1322], ["C", "2i", 0.3573, 0.1494, 0.7434], ["C", "2i", 0.3896, 0.6863, 0.2446], ["O", "2i", 0.2456, 0.1708, 0.8433], ["O", "2i", 0.2751, 0.9884, 0.6235], ["O", "2i", 0.3084, 0.2857, 0.4319], ["O", "2i", 0.3429, 0.107, 0.2247], ["N", "2i", 0.033, 0.3605, 0.1242], ["N", "2i", 0.2811, 0.7402, 0.3525], ["N", "2i", 0.3655, 0.1501, 0.3702], ["H", "2i", 0.0364, 0.3364, 0.569], ["H", "2i", 0.2643, 0.6852, 0.7795], ["H", "2i", 0.3509, 0.4457, 0.0464]], "relaxed_in": "r²SCAN+rVV10", "starting_structure": "a measured one from the Crystallography Open Database"}, "ground_state": {"method": "r²SCAN+rVV10", "program": "dft", "energy_above_hull_meV_per_atom": 346, "magnetic_order": "none"}, "notes_on_the_results": {"notes": ["Without the coupling, neither edge is a threefold level that lies clear of the other bands, so no split-off energy is given."]}, "run_times": {"this_property": ["r²SCAN single point, 2 runs (32 atoms): 8 s (40 k-points) and 17 s (120 k-points) on 16 vCPUs (AMD EPYC).", "r²SCAN single point with band energies, 3 runs (32 atoms, 40 k-points): from 9 s (bands at 15 k-points) to 20 s (bands at 145 k-points) on 16 vCPUs (AMD EPYC), summing to 43 s.", "r²SCAN+SOC single point with band energies (32 atoms, 40 k-points, with a search for the band edges over many further k-points): 24 s on 16 vCPUs (AMD EPYC).", "Together these used 25 vCPU-minutes."]}}